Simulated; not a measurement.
{"material": "amorphous Al₉₀La₁₀", "nominal_atomic_percent": {"Al": 90.0, "La": 10.0}, "how_its_cells_were_made": "The learned potential PET-MAD-S 1.6 cooled 6 melts of about 100 atoms (starting temperature 1400 to 1700 K) at 16 to 18 K/ps, with its pressure corrected to DFT's, to 45% of their starting temperature, and then to 300 K in a few ps. VASP, in r²SCAN at one k-point, without spin, then relaxed each glass's atoms and volume at 0 K. So fast a quench leaves more disorder than a real glass has, and the composition may really crystallise or unmix.", "cells": 6, "density": {"method": "The volume that VASP's r²SCAN gave after the learned potential's quench.", "known_error": "Against 31 measured amorphous metals it was 3% high on average, and its root-mean-square error in a change was 9%.", "g_per_cm3": 3.33}, "resistivity": {"method": "Calculated by the Kubo–Greenwood formula, in r²SCAN without spin, by our plane-wave PAW DFT code, at 500 eV on a shifted 3×3×3 mesh. The formula's delta function is broadened to a half-width of 0.1 eV at 1/e of its height. The cells' conductivities are averaged over the axes and then over the cells. The structure is VASP's relaxed one, with no thermal motion, so the temperature enters only by the Fermi function. Spin–orbit coupling, localisation beyond the cell, and a real sample's impurities, voids and surfaces are left out.", "known_error": "It narrowly missed our bar on 93 measured amorphous metals with under 40% of Mn, Fe and Co. It was about 10% low on average, and the root-mean-square error of the logarithm was 26% (32% among films), against 53% for one constant. By a split made afterwards, the 71 that are based on transition metals give 21% against 28%, with 83% of clearly different pairs in the right order, where our bar is 85%. All ten that measure over 300 µΩ cm came out at 0.4 to 0.7 of that. Only one of the 93 held nitrogen, and none was a boride or phosphide of an early transition metal.", "numerical_tests": "In tests on other cells, a 4×4×4 mesh moved seven resistivities by −2 to +7%. In PBEsol, 200 atoms moved three glasses' by about 1%, and raised a better conductor's by 19%. Our own sum on VASP's matrix elements agreed within 3% in three cells, in r²SCAN and PBEsol.", "cautions": ["Some of these results are doubtful; see the notes after them."], "at_300_k_microohm_cm": 62.4, "its_standard_error_over_the_cells": 2.0, "by_cell_microohm_cm": {"1": 59.8, "2": 60.5, "3": 63.2, "4": 62.3, "5": 69.7, "6": 60.0}, "at_other_broadenings_microohm_cm": {"0.05 eV": 66.3, "0.2 eV": 60.1, "0.4 eV": 61.9}, "notes_on_the_results": {"cautions": ["In cells 1, 3, 4 and 5, the program found no broadening at which the conductivity is level at 300 K.", "Among the 16 checked alloys that were calculated at under 100 µΩ cm, one constant did nearly as well as this method (27% against 24%), and so good a conductor can need a larger cell."]}}, "thermal_conductivity": {"method": "The electrons' part is from the same Kubo–Greenwood sums, in r²SCAN without spin, by our plane-wave PAW DFT code. The vibrations' part is by the harmonic theory of Allen and Feldman, in r²SCAN without spin, by our plane-wave PAW DFT code. That relaxed the atoms of cells 1 and 2 again, and found the force constants by perturbation theory, at 500 eV and Γ with the levels smeared by 0.2 eV. They were interpolated to 4×4×4 wavevectors, and the theory's delta function was given a standard deviation of 0.65 to 0.67 meV. The structure is frozen at every temperature. Anharmonicity and the long free paths of sound waves are left out.", "known_error": "It failed our check on 17 totals from laboratories, with a root-mean-square error of the logarithm of 44%, against 42% for a guess from one resistivity for all. Without one paper's three Fe–Sn films, whose values are indirect, those are 27 and 39%. By a split made afterwards, the seven non-magnetic ones, all bulk glasses of Zr or Pd, give 9 and 15%, but are too few to judge by. The electrons' part has the resistivity's error. In five non-magnetic glasses the vibrations' part was 0.4 to 0.8 of what the measured total leaves after the Wiedemann–Franz law. Only room temperature was compared.", "cautions": ["Some of these results are doubtful; see the notes after them."], "total_at_300_k_w_per_m_k": 12.7, "electrons_part_at_300_k_w_per_m_k": 12.1, "their_lorenz_number_v2_per_k2": 2.51e-08, "vibrations_part_at_300_k_w_per_m_k": 0.64, "total_by_temperature_w_per_m_k": {"100 K": 4.32, "150 K": 6.42, "200 K": 8.51, "250 K": 10.6, "300 K": 12.7, "400 K": 17.0, "500 K": 21.3, "600 K": 25.6}, "notes_on_the_results": {"cautions": ["In cell 1, some interpolated modes away from Γ are imaginary, and are left out."]}}, "thermopower": {"method": "The same Kubo–Greenwood sums, in r²SCAN without spin, by our plane-wave PAW DFT code.", "known_error": "It isn't converged in the mesh or the broadening, and halving or doubling that flipped its sign in about a third of 270 alloys. In three papers' nine glasses, eight of them based on Ca or Ga, its sign was right, and its root-mean-square error was 4 µV/K, against 6 for guessing zero. It didn't follow their changes with composition.", "at_300_k_microvolt_per_k": 0.5, "its_standard_error_over_the_cells": 2.0, "at_other_broadenings_microvolt_per_k": {"0.05 eV": -0.7, "0.2 eV": -1.0}}, "density_of_states": {"method": "Our sums over the same levels, in r²SCAN without spin, by our plane-wave PAW DFT code, each broadened by exp(−x²/s²) with s = 0.15 eV, and counting both spins.", "known_error": "It wasn't checked against measurements. A measured Sommerfeld coefficient is larger than the bare one, by the electrons' coupling to vibrations and spins.", "at_the_fermi_level_per_ev_and_atom": 0.41, "bare_sommerfeld_coefficient_mj_per_k2_and_mole_of_atoms": 0.98, "by_depth_below_the_fermi_level_per_ev_and_atom": {"0.5 eV": 0.4, "1 eV": 0.4, "1.5 eV": 0.4, "2 eV": 0.4, "2.5 eV": 0.41, "3 eV": 0.4, "3.5 eV": 0.36, "4 eV": 0.33, "4.5 eV": 0.3, "5 eV": 0.29, "5.5 eV": 0.27, "6 eV": 0.25, "6.5 eV": 0.24, "7 eV": 0.23, "7.5 eV": 0.22, "8 eV": 0.19}}, "thermodynamics": {"method": "Our harmonic sums over the modes of cells 1 and 2, in r²SCAN without spin, by our plane-wave PAW DFT code, at constant volume and with no part for electrons or spins.", "known_error": "They weren't checked against measurements. They leave out anharmonicity, expansion, the glass transition and the configurational entropy.", "heat_capacity_j_per_g_k": {"100 K": 0.344, "150 K": 0.467, "200 K": 0.534, "250 K": 0.571, "300 K": 0.594, "400 K": 0.618, "500 K": 0.63, "600 K": 0.637}, "vibrational_entropy_at_300_k_j_per_k_and_mole_of_atoms": 29.5, "zero_point_energy_mev_per_atom": 38.3}, "run_times": ["r²SCAN ground state and Kubo–Greenwood sums in our DFT code, 6 runs (100 atoms): 83 to 121 s each on 16 vCPUs (AMD EPYC).", "r²SCAN relaxation, perturbation theory and Allen–Feldman sums in our DFT code, 2 runs (100 atoms): 275 to 280 s each on 16 vCPUs (AMD EPYC)."]}